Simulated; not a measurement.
{"step": "RhO(Cp)* → RhO* + (Cp)*", "abbreviations": {"Cp": "cyclopentadienyl, C5H5"}, "face": "Rh(100)", "about": "Part of a network of reactions for the thermal atomic layer deposition of Rh on itself. The slab was cut from the crystal at rev-vdW-DF2's lattice (a = 3.811 Å), and is 7.6 Å thick, with its lowest 60% of atoms held. In rev-vdW-DF2 its surface energy is 14% above that of the lowest face that was tried, (111). In rev-vdW-DF2's tests of this slab with Cl, CO and an adatom, a finer k-mesh than the energies' moved an energy of adsorption by up to 0.01 eV (0.6%), a wider cell (where the site was the same) by 0.007 eV (0.4%), and more held layers by 0.02 eV (1.1%), where the percentages are of those energies' mean size.", "method": "Plane-wave PAW DFT in our DFT code. rev-vdW-DF2 made the structures and vibrations, from starts that learned potentials proposed, and r²SCAN+rVV10, optB88-vdW and RPBE are single points on those structures. optB88-vdW is close kin to rev-vdW-DF2, so their agreement shows little, and RPBE has no dispersion, so it binds large fragments too weakly. A star marks what is adsorbed. Each fragment is alone in its cell on a clean face, where a film that grows is crowded and rough. Energies are electronic, with no zero-point energy unless they say so. The slab is Rh80, with its lowest 48 atoms held, in a cell of 1.16 nm² by 25 Å, with a dipole correction. Its k-mesh is 2×2 shifted for structures and 3×3 for energies, which are extrapolated from a Gaussian smearing of 0.2 eV. Each energy had a search for lower electronic states. rev-vdW-DF2's also tested for a magnet, and the other methods have spin only where it found one. Wavenumbers are with the slab held still, so by the reduced mass the stretch of a bond to one of its atoms is too low, by up to about half where that atom is much the lighter. Reactants and products are each at their lowest found, and apart, from runs that aren't among those timed here. Atoms count as bonded within 1.22 times the sum of their covalent radii plus 0.1 Å, and hollows of different stacking aren't told apart.", "search": "The learned potential PET-MAD began 32 scans, and refined the lowest, which it also tried at 24 other places. Another learned potential climbed from 32 copies of the lowest tops. DFT tried 2 of the lowest paths, and a lower one may exist. Moves between sites and conformers are taken to be faster than the step. One calculator jumped between all these structures, which is the likely cause of any warning on its trajectory's energy.", "known_errors": ["Against 15 barriers of small molecules on Ru, Rh, Ir and NiAl, derived from measurements (three are those of functionals that match molecular beams, one of them RPBE), the mean absolute error was 0.41 eV (46% of the mean size) in rev-vdW-DF2, 0.50 (55%) in r²SCAN+rVV10, 0.35 (39%) in optB88-vdW and 0.16 (18%) in RPBE. On average rev-vdW-DF2 put the 7 from the gas 0.56 eV (77%) too low, the 5 splittings on the surface 0.29 eV (31%) too low and the 3 recombinations 0.28 eV (22%) too high. In rev-vdW-DF2, 29 differences between them of over 0.2 eV (0.87 on average) were 58% off, and 86% had the right sign. So rev-vdW-DF2 missed our pass mark (0.2 eV and 25%, with differences under 50% off and 85% right in sign). RPBE met it. Trends between faces are barely tested. No measured case had a halogen, a precursor or a large ligand, or was on Mo or a silicide.", "In all 26 whole reactions that were checked against tabulated enthalpies (of metal halides, carbonyls and RuO₄), all four methods put the way from the gaseous precursor to the film too far uphill, by a mean 1.6 to 1.9 eV a molecule (47% to 57% of the mean size). Their spread doesn't show this error, and how it's shared among the steps is unknown.", "A random 162 steps were searched again on PET-MAD alone, about three times as hard and from another seed. In rev-vdW-DF2 its top was over 0.1 eV lower (about 14% of a typical barrier) in 24, and that much higher in 11. Only 10 of the lower ones were converged saddles that lead to the products, and those were at most 0.5 eV lower.", "As a test of the program alone, VASP made r²SCAN+rVV10 single points on the same structures for 1099 steps of smaller fragments without spin. Its barriers differed from our DFT code's by a mean 0.004 eV (0.6% of their mean size), and by at most 0.03."], "outcome": "The top is a saddle that was converged on DFT's forces, with a negative curvature along its mode. DFT relaxations from its two sides gave the structures before and after it. Those could stop at 0.05 eV/Å, so either may be a shelf and no true minimum.", "top_above_the_reactants_eV": {"rev-vdW-DF2": 0.65, "r²SCAN+rVV10": 0.59, "optB88-vdW": 0.61, "RPBE": 0.71, "range": "0.12 eV, 19% of their mean size (0.06 eV without RPBE)"}, "reaction_energy_eV": {"rev-vdW-DF2": -0.25, "r²SCAN+rVV10": -0.33, "optB88-vdW": -0.28, "RPBE": -0.24, "range": "0.09 eV, 33% of their mean size (0.08 eV without RPBE)", "signs": "agree"}, "rates": {"about": "By transition-state theory, at kT/h over the highest in free energy of the top and the two sides, with no tunnelling, diffusion or count of equivalent paths. Where two fragments meet, a constant is per site, and is to be multiplied by both coverages. The adsorbate's atoms vibrate harmonically on a rigid slab, with imaginary modes and those under 50 cm⁻¹ raised to that, which understates the entropy of what is loosely bound.", "°C": [200, 300, 400], "forward": {"rev-vdW-DF2_zero_point_change_to_the_top_eV": -0.01, "rev-vdW-DF2_prefactor_over_the_top_at_300_°C_per_s": "1.8e+12", "log10_rate_constant_per_s": {"rev-vdW-DF2": [5.4, 6.6, 7.5], "r²SCAN+rVV10": [6.1, 7.2, 8.0], "optB88-vdW": [5.8, 7.0, 7.8], "RPBE": [4.8, 6.1, 7.1], "range": [1.3, 1.1, 0.9], "range_without_RPBE": [0.7, 0.6, 0.5]}}, "backward": {"rev-vdW-DF2_zero_point_change_to_the_top_eV": -0.05, "rev-vdW-DF2_prefactor_over_the_top_at_300_°C_per_s": "2.8e+12", "log10_rate_constant_per_s": {"rev-vdW-DF2": [3.3, 4.9, 6.0], "r²SCAN+rVV10": [3.1, 4.7, 5.9], "optB88-vdW": [3.5, 5.0, 6.2], "RPBE": [2.8, 4.5, 5.7], "range": [0.7, 0.5, 0.5], "range_without_RPBE": [0.4, 0.3, 0.3]}}}, "in_rev-vdW-DF2": {"apart": {"RhO(Cp)*": "Rh to 4 Rh; C to 1 Rh (×5); O to 1 Rh", "RhO*": "Rh to 4 Rh; O to 2 Rh", "(Cp)*": "C to 1 Rh (×5)"}, "along_the_path": {"before": {"eV_against_the_top_on_the_structures_mesh": -0.4, "parting_Rh1–C4_Å": 2.12, "bonded": "Rh to 4 Rh; C to 1 Rh (×4); O to 2 Rh"}, "top": {"eV_against_the_top_on_the_structures_mesh": 0.0, "parting_Rh1–C4_Å": 2.86, "bonded": "Rh to 4 Rh; C to 1 Rh (×2); C to 2 Rh (×2); O to 2 Rh"}, "after": {"eV_against_the_top_on_the_structures_mesh": -0.77, "parting_Rh1–C4_Å": 3.8, "bonded": "Rh to 4 Rh; C to 1 Rh (×4); C to 2 Rh; O to 2 Rh"}}, "at_the_top": {"bonds_to_the_slab_Å": {"Rh1–Rh(s)": [2.52, 2.52, 2.68, 2.68], "C2–Rh(s)": [2.16], "C6–Rh(s)": [2.16], "C8–Rh(s)": [2.25, 2.54], "C10–Rh(s)": [2.25, 2.54], "O12–Rh(s)": [2.0, 2.0]}, "own_bonds_Å": {"C2–C4": 1.44, "C4–C6": 1.44, "C6–C8": 1.46, "C2–C10": 1.46, "C8–C10": 1.48, "Rh1–O12": 1.95}, "bader_charge_e": -0.75, "bader_charges_e": {"Rh1": 0.23, "C2": -0.08, "C4": -0.09, "C6": -0.08, "C8": -0.13, "C10": -0.13, "O12": -0.77}, "work_function_eV": {"clean": 5.37, "with_it": 4.57}, "d_band_centre_of_the_bonded_atoms_when_clean_eV": -1.69, "largest_move_of_a_slab_atom_Å": 0.16, "wavenumbers_cm-1": "87i 97 98 120 148 159 233 272 348 350 389 485 522 541 609 721 734 763 772 840 852 923 923 994 1006 1007 1193 1236 1269 1315 1333 2944 2952 2962 3092 3094", "structure_Å": "Rh1 0.00 0.00 1.74; C2 1.17 3.57 2.24; H3 2.15 3.32 2.66; C4 0.00 2.76 2.48; H5 0.00 1.86 3.10; C6 -1.17 3.56 2.24; H7 -2.15 3.32 2.66; C8 -0.74 4.92 1.91; H9 -1.31 5.80 2.26; C10 0.74 4.92 1.91; H11 1.31 5.80 2.26; O12 0.00 -1.93 1.54; Rh(s) -1.41 -1.63 0.15; Rh(s) -1.40 1.15 0.00; Rh(s) 1.41 -1.63 0.15; Rh(s) 1.40 1.16 0.00; Rh(s) 1.39 3.77 0.10; Rh(s) -1.39 3.77 0.10; Rh(s) -1.38 6.47 0.01; Rh(s) 1.38 6.47 0.01"}}, "run_times": ["a search for a fragment's poses with the learned potential PET-MAD (92 atoms): 1,203 s on 16 vCPUs (Intel Xeon).", "a search for a step's saddles with the learned potential PET-MAD (92 atoms): 2,414 s on 16 vCPUs (AMD EPYC).", "rev-vdW-DF2 search for a saddle and its ends in our DFT code, with the learned potential PET-MAD choosing the steps, 3 runs (92 atoms): 712 to 1,658 s each on 16 vCPUs (AMD EPYC, Intel Xeon).", "rev-vdW-DF2 relaxation of a slab in our DFT code (80 atoms): 67 s on 16 vCPUs (Intel Xeon).", "rev-vdW-DF2 single point on a slab in our DFT code, with a search for lower electronic states, 3 runs (80 to 92 atoms): 36 to 1,255 s each on 16 vCPUs (AMD EPYC, Intel Xeon).", "r²SCAN+rVV10 single point on a slab in our DFT code, with a search for lower electronic states, 2 runs (80 to 92 atoms): 157 to 206 s each on 16 vCPUs (AMD EPYC).", "optB88-vdW single point on a slab in our DFT code, with a search for lower electronic states, 2 runs (80 to 92 atoms): 88 to 129 s each on 16 vCPUs (AMD EPYC, Intel Xeon).", "RPBE single point on a slab in our DFT code, with a search for lower electronic states, 2 runs (80 to 92 atoms): 106 to 153 s each on 16 vCPUs (Intel Xeon).", "searches for saddles and their ends with a learned potential, and not DFT (92 atoms): 21 s on one shared H100.", "rev-vdW-DF2 force constants of an adsorbate by finite differences in our DFT code, 2 runs (92 atoms): 1,013 to 1,606 s each on 16 vCPUs (AMD EPYC, Intel Xeon)."]}